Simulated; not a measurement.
{"formula": "Sr2Pt2Ge", "space_group": "Fdd2", "property": "surface energy and work function", "of": {"face": "(1 0 0)", "terminations": ["Ge, with Sr at 0.84 Å beneath it as cut", "Sr, with Pt at 0.08 Å beneath it as cut"]}, "method": {"name": "r²SCAN on a slab", "program": "dft", "known_error": "In our r²SCAN tests, work functions were 0.2 eV too low on average and up to 0.7 (37 faces of 16 crystals), and five elements' mean surface energies within 21% of measurement; compounds' are untested."}, "notes": ["The surface stress is rough: in our test on one face of a metal, it went from 0.8 to 1.9 N/m with the mesh and the thickness.", "The cut breaks 12.8 Sr–Pt (3.12 to 3.25 Å), 10.6 Sr–Ge (3.30 to 3.65 Å), 10.6 Sr–Sr (3.68 to 3.84 Å), 4.3 Pt–Ge (2.54 to 2.55 Å) and 4.3 Pt–Pt (2.92 Å) bonds per nm², besides 2.1 Sr–Ge (3.75 Å) contacts, for the two new faces together.", "The slab's two sides differ, so its energy and stress are their means, and any pair of numbers is in the order of the terminations.", "The slab is bare and stoichiometric. A learned potential (PET-OMat) chose its cut and starting positions, from which r²SCAN relaxed it, with its middle held. A reconstruction may have been missed, and no other thickness was tried.", "The values leave out spin–orbit coupling."], "structure": {"cell": {"a": 10.074, "b": 15.968, "c": 5.889}, "sites": [["Sr", "16b", 0.0831, 0.203, 0], ["Pt", "16b", 0.0913, 0.1269, 0.4989], ["Ge", "8a", 0, 0, 0.2857]], "relaxed_in": "r²SCAN", "starting_structure": "a guess, made by putting other elements into another crystal's structure, and relaxing or resizing it with learned potentials", "slab": {"atoms": 30, "thickness_A": 15.1, "surface_cell": {"a": 5.89, "b": 8.51, "gamma": 110.2}}}, "values": {"mean_surface_energy_J_per_m2": 0.89, "work_function_eV": [3.13, 2.77], "mean_tensile_surface_stress_averaged_over_directions_N_per_m": 1.3, "outer_atoms_move_out_from_slab_middle_A": [{"Ge": -0.28}, {"Sr": 0.26}]}, "ground_state": {"method": "r²SCAN", "program": "dft", "energy_above_hull_meV_per_atom": 18, "magnetic_order": "none"}, "notes_on_the_results": {"notes": ["Another cut of this face gives 0.88 J/m², as the mean of its two sides.", "Another cut of this face gives 0.89 J/m²."]}, "run_times": {"this_property": ["The learned potential PET-OMat, first guess at the structure, which DFT may not use (10 atoms): 10 s on 4 vCPUs (AMD EPYC).", "The learned potential PET-OMat, screening and relaxations of candidate slabs, 3 runs (at most 112 atoms): from 51 s (1 face) to 3.1 min (13 faces) on 16 vCPUs, summing to 4.9 min.", "r²SCAN relaxation in a fixed cell, 7 runs (cell with vacuum): from 50 s (20 atoms, 49 k-points, 6 steps) to 4.4 min (60 atoms, 20 k-points, 6 steps) on 16 vCPUs, summing to 17 min.", "r²SCAN single point, 14 runs: from 36 s (10 atoms, 900 k-points) to 7.5 min (60 atoms, 30 k-points, cell with vacuum) on 16 vCPUs, summing to 37 min.", "Together these used 16 vCPU-hours.", "These runs were for 7 cuts of its faces together."]}}